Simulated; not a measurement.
{"formula": "MgV2(PO4)2(OH)2", "space_group": "P-1", "property": "magnetic ground state among collinear orders", "method": {"name": "r²SCAN+U (U = 1 eV on V)", "program": "dft", "known_error": "On oxides and halides with a U in our tests, it told rightly whether a magnet has a net moment or is an antiferromagnet in 158 of 184, missed measured ordered moments by 0.3 μB on average, and gave an order to 10 of 11 that really have none. Its competing phases and elements may have used any of our builds. Put on one zero, their energies agreed within 0.13 meV per atom in nine of ten, but about one magnetic run in fifty ended in another state."}, "notes": ["The moments are spins alone, and a site's is that within a sphere whose radius is about 0.4 of its atom's shortest bond.", "A label such as V1 counts that element's sites, in the structure's order.", "In our tests on oxides, the gap in r²SCAN with a U missed measured ones by 0.5 eV on average, and was about as often too wide as too narrow."], "caution": "Some of these results are doubtful; see the notes after them.", "structure": {"cell": {"a": 5.155, "b": 5.377, "c": 7.276, "alpha": 110.49, "beta": 108.04, "gamma": 92.38}, "sites": [["Mg", "1a", 0, 0, 0], ["V", "1c", 0, 0.5, 0], ["V", "1f", 0.5, 0, 0.5], ["H", "2i", 0.0149, 0.1274, 0.6898], ["P", "2i", 0.3867, 0.601, 0.746], ["O", "2i", 0.1251, 0.8656, 0.2447], ["O", "2i", 0.2005, 0.6903, 0.8811], ["O", "2i", 0.3076, 0.3164, 0.1033], ["O", "2i", 0.3176, 0.2943, 0.6368], ["O", "2i", 0.3407, 0.7522, 0.6007]], "relaxed_in": "r²SCAN+U (U = 1 eV on V)", "starting_structure": "a calculated one from the Materials Project"}, "values": {"magnetic_order": "antiferromagnetic", "kind_of_order_is_decided_in_this_method": false, "net_moment_μB_per_formula_unit": 0.0, "site_moments_μB": {"V1": [1.54, -1.54], "V2": [1.56, -1.56]}, "list_of_orders": [{"order": "the ground state's order (spins opposed in all of the V1–V2 pairs at 3.73 Å, all of the V1–V1 pairs at 5.16 Å and none of the V1–V2 pairs at 5.36 Å)", "energy_meV_per_magnetic_atom": -0.4}, {"order": "spins opposed in all of the V1–V2 pairs at 3.73 Å, none of the V1–V1 pairs at 5.16 Å and none of the V1–V2 pairs at 5.36 Å", "energy_meV_per_magnetic_atom": -0.2}, {"order": "spins opposed in half of the V1–V2 pairs at 3.73 Å, all of the V1–V1 pairs at 5.16 Å and half of the V1–V2 pairs at 5.36 Å", "energy_meV_per_magnetic_atom": 0.0}, {"order": "parallel spins", "energy_meV_per_magnetic_atom": 0}]}, "ground_state": {"method": "r²SCAN+U", "program": "dft", "energy_above_hull_meV_per_atom": 0}, "notes_on_the_results": {"notes": ["By their coarse meshes of k-points, the list's energies can be several meV off.", "The lowest orders that were compared lie within 1 meV per magnetic atom of each other, so in this method the crystal would order only below about 10 K, if at all, unless other pairs of spins couple more strongly.", "Learned potentials relaxed some other structures of this formula and put them higher, and DFT didn't calculate them, so one may still be lower.", "The magnetic order is undecided, since the lowest states are too close to rank with confidence. One of them has a net moment of 4.0 μB per formula unit, and the values are for another. Spins are opposed in all of the V1–V2 pairs at 3.73 Å and in all of the V1–V1 pairs at 5.16 Å. The spins form alternating (110) layers, 3.2 Å apart.", "This is the lowest state found from 13 collinear starts. The list's distances and energies, per V, are from rougher runs with fewer k-points, on the structure relaxed from parallel spins. With the full k-points, and relaxed only where that promised a gain, this state lies 0.4 meV per V below parallel spins. Relaxing this order promised next to no gain, so its structure is the one to which the parallel start relaxed. The gap depends on the order: in r²SCAN+U and on the same k-points, another state, with a net moment of 4.0 μB per formula unit, has a gap that is 0.21 eV narrower. The list leaves out further states, from +0.1 up.", "The electrons with a U may settle in several states, and this is the lowest that a search found in this cell."]}}